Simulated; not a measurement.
{"formula": "CaBi(BO3)2", "space_group": "R-3", "property": "band gap and magnetic moments under pressure", "method": {"name": "r²SCAN, from cells of slightly less and more volume with the shape and atoms relaxed, at 0 K", "program": "dft", "known_error": "In our tests of r²SCAN on nine mostly stiff crystals without moments, the gap's dE/d ln V was on average 1.0 eV from the measured one and its dE/dP 7 meV per GPa, though a soft crystal's error per GPa can be many times that, and those tests say nothing of a magnet's slopes."}, "notes": ["The slopes leave out spin–orbit coupling, which can change them.", "The remaining notes are on the crystal's structure and ground state.", "r²SCAN can choose the wrong magnetic order, or give one to a crystal that really has none."], "caution": "Some of these results are doubtful; see the notes after them.", "values": {"gap_slope_with_pressure_meV_per_GPa": -0.2, "gap_slope_with_log_volume_eV": 0.02, "least_direct_gap_slope_with_log_volume_eV": -5.81, "log_moment_slope_with_log_volume": 0.15, "hydrostatic_bulk_modulus_GPa": 99.9}, "structure": {"cell": {"a": 5.021, "c": 16.737}, "sites": [["Ca", "3a", 0, 0, 0], ["Bi", "3b", 0, 0, 0.5], ["B", "6c", 0, 0, 0.2445], ["O", "18f", 0.0023, 0.2752, 0.246]], "relaxed_in": "r²SCAN", "starting_structure": "a calculated one from the Alexandria database"}, "ground_state": {"method": "r²SCAN", "program": "dft", "energy_above_hull_meV_per_atom": 45, "band_gap_eV": 0.24, "band_gap_with_spin_orbit_eV": 0.24, "magnetic_order": "ferromagnetic", "kind_of_order_is_decided_in_this_method": false}, "notes_on_the_results": {"notes": ["With 1% less and more volume (steps of 0.01 in ln V), and the shape and atoms relaxed, in the same magnetic order, the pressure changes by +1.03 and −0.97 GPa, which is a bulk modulus of 99.9 GPa. Each 1% of volume changes a by 0.20% and c by 0.60%.", "The r²SCAN gap changes by 0 meV when squeezed and by 0 meV when stretched, so dE/d ln V is 0.02 eV and dE/dP is −0.2 meV per GPa.", "The least direct gap changes by +59 meV when squeezed and by −57 meV when stretched, so its dE/d ln V is −5.81 eV and its dE/dP is 58.1 meV per GPa.", "The integral of the spin density's size, which is 0.11 μB per atom, changes by −0.15% when squeezed and by +0.15% when stretched, so d ln m/d ln V is 0.15. The net moment doesn't change.", "A slope of under 1 eV in the volume is within the method's error, so even its sign is unsure.", "The remaining notes are on the crystal's structure and ground state.", "The magnetic order is undecided, since a rougher run with opposed spins, which are slight within the atomic spheres, ended near or below parallel spins and wasn't followed up.", "In r²SCAN, a gap as narrow as this crystal's is often half the real one, or less.", "By the formula's charges, its Bi has a partly filled s shell, so in the real crystal those ions may split into two valences, and have no moments. In our tests the lowest forms of BaBiO₃, SrBiO₃ and BiO₂ had two Bi sites and no moments."]}, "run_times": {"this_property": ["r²SCAN relaxation in a fixed cell, 5 runs (10 atoms, 320 k-points, spin-polarised): from 7 s (1 step) to 24 s (5 steps) on 16 vCPUs (AMD EPYC), summing to 61 s.", "r²SCAN single point with band energies, 3 runs (10 atoms, 320 k-points, bands at 251 k-points, spin-polarised): 13 to 18 s each on 16 vCPUs (AMD EPYC), summing to 47 s.", "Together these used 29 vCPU-minutes."]}}